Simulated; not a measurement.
{"formula": "Tl6ReCl12", "space_group": "R-3", "property": "magnetic ground state among collinear orders", "method": {"name": "r²SCAN+rVV10", "program": "dft", "known_error": "On oxides and halides that come out as metals without a U in our tests, it told rightly whether a magnet has a net moment or is an antiferromagnet in 25 of 44, and gave moments to 32 of 38 that have no magnetic order. Its competing phases and elements may have used any of our builds. Put on one zero, their energies agreed within 0.13 meV per atom in nine of ten, but about one magnetic run in fifty ended in another state."}, "notes": ["The moments are spins alone, and a site's is that within a sphere whose radius is about 0.4 of its atom's shortest bond. That holds only a third to three quarters of a 4d or 5d ion's spin.", "A label such as Cl1 counts that element's sites, in the structure's order.", "The values with spin–orbit coupling rest on a further run, with no atom moved and the spins started along c. All the others leave it out.", "The polarisation is averaged over about 0.1 eV.", "Without a U, r²SCAN+rVV10 can turn an insulating oxide or halide with moments into a metal.", "The magnetic orders were compared without spin–orbit coupling, which is strong on Re, and can change which is lowest.", "r²SCAN+rVV10 can give a metal moments that are too large, or that the real one lacks, and can choose the wrong order."], "caution": "Some of these results are doubtful; see the notes after them.", "structure": {"cell": {"a": 12.755, "c": 11.794}, "sites": [["Tl", "18f", 0.0482, 0.2746, 0.6206], ["Re", "3a", 0, 0, 0], ["Cl", "18f", 0.0364, 0.2033, 0.377], ["Cl", "18f", 0.068, 0.1722, 0.8876]], "relaxed_in": "r²SCAN+rVV10", "starting_structure": "a calculated one from the Alexandria database"}, "values": {"magnetic_order": "ferromagnetic", "kind_of_order_is_decided_in_this_method": true, "net_moment_μB_per_formula_unit": 1.0, "magnetisation_T": 0.021, "site_moments_μB": {"Tl": -0.05, "Re": 1.3, "Cl1": -0.09}, "spin_polarisation_at_fermi_level_percent": 96, "whole_band_gap_of_the_insulating_spin_eV": 1.21, "with_spin_orbit": {"sizes_of_spin_moments_μB": {"Re": 1.22}, "net_spin_moment_μB_per_formula_unit": 0.96}, "without_it_on_the_same_k_points": {"sizes_of_spin_moments_μB": {"Re": 1.3}, "net_spin_moment_μB_per_formula_unit": 1.0}, "list_of_orders": [{"order": "parallel spins", "energy_meV_per_magnetic_atom": 0}, {"order": "spins opposed in all of the Re–Re pairs at 8.35 Å", "energy_meV_per_magnetic_atom": 20}, {"order": "spins opposed in 1/6 of the Re–Re pairs at 8.35 Å", "energy_meV_per_magnetic_atom": 27}, {"order": "spins opposed in 1/3 of the Re–Re pairs at 8.35 Å", "energy_meV_per_magnetic_atom": 53}]}, "ground_state": {"method": "r²SCAN+rVV10", "program": "dft", "energy_above_hull_meV_per_atom": 134}, "notes_on_the_results": {"notes": ["By their coarse meshes of k-points, the list's energies can be several meV off.", "This is the lowest state found from 11 collinear starts. The list's distances and energies, per Re, are from rougher runs with fewer k-points, on the structure relaxed from parallel spins. With the two compared states relaxed and with the full k-points, the best other state lies 21 meV per Re higher. The list leaves out further states, from +61 up.", "The ground state's Fermi level lies about 0.2 eV below a gap of about 0.9 eV, with 2 holes between them for every 19 atoms. It is a half-metal, with its gap in the minority spin."]}}